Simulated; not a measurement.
{"formula": "Cs2Sc2US6", "space_group": "C2/m", "property": "Bader charges", "method": {"name": "r²SCAN+rVV10, with Bader's analysis of the density", "program": "our DFT code", "known_error": "In our tests on over 100 crystals, our DFT code's and VASP's mean charges of an element differed by 0.01 e in the median, and by about 0.3 e at most, in perchlorates, where our DFT code's match a calculation with all the electrons."}, "notes": ["A Bader charge is not an oxidation state: in a salt it's usually smaller, and in an alloy it also counts how the atoms share the space.", "Our own script averages the atoms' charges, and gives any maximum of the density on a bond between two like atoms of a non-metal or metalloid to those atoms.", "The values leave out spin–orbit coupling.", "The remaining notes are on the crystal's structure and ground state.", "A partly filled 5f shell has several states in r²SCAN, and a calculation can end in one that is up to 0.1 eV per atom above the lowest, with another gap and another ranking of the magnetic orders.", "The ground state's moments on uranium are the spins alone, without the orbital moments that spin–orbit coupling brings. The real moments on uranium, and their order, may be quite different, or they may vanish.", "r²SCAN puts the filled 5f levels of uranium too high and the empty ones too low, so the real gap may be much wider than r²SCAN's.", "r²SCAN+rVV10 can choose the wrong magnetic order, or give one to a crystal that really has none."], "caution": "The crystal's structure or ground state is in some doubt; see the notes after the results.", "values": {"mean_charges_e": {"Cs": 0.82, "Sc": 1.88, "U": 2.13, "S": -1.25}, "mean_basin_volumes_Å3": {"Cs": 36.3, "Sc": 10.3, "U": 19.4, "S": 31.6}}, "structure": {"cell": {"a": 6.666, "b": 11.654, "c": 8.438, "beta": 105.36}, "sites": [["Cs", "4g", 0, 0.1659, 0], ["Sc", "4h", 0, 0.3328, 0.5], ["U", "2c", 0, 0, 0.5], ["S", "4i", 0.2866, 0, 0.3257], ["S", "8j", 0.2295, 0.1723, 0.6737]], "relaxed_in": "r²SCAN+rVV10", "starting_structure": "a calculated one from the Alexandria database"}, "ground_state": {"method": "r²SCAN+rVV10", "program": "our DFT code", "energy_above_hull_meV_per_atom": 0, "magnetic_order": "ferromagnetic", "kind_of_order_is_decided_in_this_method": false}, "notes_on_the_results": {"notes": ["The basins leave out 4% of the cell, where the density is under 0.001 electrons per bohr³.", "The remaining notes are on the crystal's structure and ground state.", "The magnetic order is undecided, since the lowest states are too close to rank with confidence.", "A distortion to a lower symmetry strains the crystal by up to 0.4% and shifts atoms by up to 0.01 Å, which is averaged out in the structure that is given."]}, "run_times": {"this_property": ["Our DFT code, r²SCAN+rVV10 single point with Bader charges (22 atoms, 72 k-points, spin-polarised): 5.6 min on 16 vCPUs (AMD EPYC)."]}}